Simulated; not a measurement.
{"formula": "PbCuAsS3", "space_group": "Pmn2_1", "property": "the electronic and static permittivities, Born charges and optical vibrations at Γ", "method": {"name": "the dielectric response, starting from the crystal as relaxed in r²SCAN", "program": "our DFT code", "run_in": "r²SCAN", "as_run": ["Our DFT code calculated the response to a field and the vibrations at Γ by perturbation theory in r²SCAN, for the relaxed crystal."], "by_quantity": ["birefringence: r²SCAN, of the electrons alone, at long wavelengths; in size", "refractive index: r²SCAN, of the electrons alone, at long wavelengths"], "in_general": "Perturbation theory gives the electronic permittivity and, except in most magnets, the Born charges. Where it can't take the ground state's functional, another stands in. Harmonic vibrations give the ions' part. Against measurements, r²SCAN's electronic permittivity was typically 5% off (HSE06's 2%), at worst 31% high or 66% low, and the top frequency 3%. Across 120 crystals, r²SCAN's static permittivity was typically 4% off below 20, and 21% above. Our DFT code gives the electrons' response and force constants. A repeat uses VASP. Our own scripts take slopes where runs give only forces or Berry phases, impose symmetry and sum rules, find the modes, and apply Gonze and Lee's formulas."}, "notes": ["Our DFT code calculated the response to a field and the vibrations at Γ by perturbation theory in r²SCAN, for the relaxed crystal."], "caution": "Some of these results are doubtful; see the notes after them.", "values": {"electronic_permittivity": 8.4, "static_permittivity": 18.3, "refractive_index": 2.898, "birefringence": 0.09, "lowest_optical_vibration_at_Γ_in_cm⁻¹": 39, "highest_vibration_at_Γ_without_the_longitudinal_shift_in_cm⁻¹": 369, "highest_vibration_at_Γ_with_the_longitudinal_shift_in_cm⁻¹": 370}, "structure": {"cell": {"a": 7.615, "b": 8.148, "c": 8.954}, "sites": [["Pb", "2a", 0, 0.0485, 0], ["Pb", "2a", 0, 0.419, 0.308], ["Cu", "4b", 0.239, 0.226, 0.7304], ["As", "2a", 0, -0.0002, 0.4667], ["As", "2a", 0, 0.5671, 0.8814], ["S", "2a", 0, 0.2472, 0.5828], ["S", "2a", 0, 0.7177, 0.1], ["S", "4b", 0.2249, 0.0467, 0.3039], ["S", "4b", 0.2279, 0.3953, 0.9373]], "relaxed_in": "r²SCAN", "starting_structure": "a measured one from the Crystallography Open Database"}, "notes_on_the_results": {"notes": ["Electronic permittivity ε∞, with the ions held: 8.54 along a, 8.59 along b and 8.07 along c, with a mean of 8.40. Well below the gap and above the vibrations, the mean gives a refractive index of 2.898, and the birefringence is 0.090. In r²SCAN, whose gaps are usually too narrow, the least direct gap is only 1.06 eV, and spin–orbit coupling is left out, so the index and the figures that follow from it may be far off.", "Born charges in e, as means over directions, with their range over an element's sites: Pb +3.38 to +3.98, Cu +0.40, As +1.77 to +1.93, S −2.25 to −1.51.", "Static permittivity, with the ions free and the cell held: 19.8 along a, 19.4 along b and 15.9 along c, with a mean of 18.3. Of the 9.94 that the ions add to the mean, 2.48 comes from the vibration at 128 cm⁻¹ (kinetic energy 88% S), 1.45 from that at 55 cm⁻¹ (75% Pb) and 0.97 from that at 62 cm⁻¹ (49% Pb, 23% Cu, 17% As and 12% S). The lowest vibration that adds 0.1 or more is at 39 cm⁻¹ (62% Pb, 18% S and 16% As), and adds 0.15. The polar vibrations' mean frequency, weighted by what each adds and taken over inverse squares, is 79 cm⁻¹.", "Optical vibrations at Γ, without the longitudinal shift, run from 39 to 369 cm⁻¹, and number 69. The lowest one's kinetic energy is 62% Pb, 18% S and 16% As, and the highest one's 75% S and 25% As. With the field that a long polar wave brings, the highest frequency in any direction is 370 cm⁻¹."], "on_the_method": {"caveats": ["In r²SCAN, whose gaps are usually too narrow, the least direct gap is only 1.06 eV, and spin–orbit coupling is left out, so the index and the figures that follow from it may be far off."]}}, "run_times": {"this_calculation": ["Our DFT code, r²SCAN DFPT Γ-point phonons, permittivity and Born charges with their ground state (24 atoms, 54 k-points, 360-point k-mesh for the field's response in a reduced basis): 45 min on 32 vCPUs (Intel Xeon)."]}}